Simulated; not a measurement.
{"formula": "UMoO5", "space_group": "C2/c", "property": "magnetic ground state among collinear orders", "method": {"name": "r²SCAN+U (U = 1 eV on uranium and 2.7 eV on Mo)", "program": "dft", "known_error": "On oxides and halides of Ce and uranium we have tested it on only two measured magnets, which are too few to give its error."}, "notes": ["The moments are spins alone, and a site's is that within a sphere whose radius is about 0.4 of its atom's shortest bond. That holds only a third to three quarters of a 4d or 5d ion's spin.", "A label such as O1 counts that element's sites, in the structure's order.", "The values with spin–orbit coupling rest on a further run, with no atom moved and the spins started along c. All the others leave it out.", "The gap in r²SCAN+U may be too narrow, but a U on Mo or W can also open a gap in a crystal that is really a metal."], "caution": "Some of these results are doubtful; see the notes after them.", "values": {"magnetic_order": "ferromagnetic", "kind_of_order_is_decided_in_this_method": true, "net_moment_μB_per_formula_unit": 2.0, "magnetisation_T": 0.24, "site_moments_μB": {"U": 0.2, "Mo": 1.02, "O1": -0.07}, "with_spin_orbit": {"sizes_of_spin_moments_μB": {"U": 0.18, "Mo": 1.01}, "net_spin_moment_μB_per_formula_unit": 1.97}, "without_it_on_the_same_k_points": {"sizes_of_spin_moments_μB": {"U": 0.2, "Mo": 1.02}, "net_spin_moment_μB_per_formula_unit": 2.0}, "list_of_orders": [{"order": "parallel spins", "energy_meV_per_magnetic_atom": 0}, {"order": "spins opposed in none of the Mo–Mo pairs at 3.74 Å and 1/4 at 5.43 Å", "energy_meV_per_magnetic_atom": 2.7}, {"order": "spins opposed in none of the Mo–Mo pairs at 3.74 Å and half at 5.43 Å", "energy_meV_per_magnetic_atom": 5.5}, {"order": "spins opposed in none of the Mo–Mo pairs at 3.74 Å and all at 5.43 Å", "energy_meV_per_magnetic_atom": 6.2}, {"order": "spins opposed in all of the Mo–Mo pairs at 3.74 Å and half at 5.43 Å", "energy_meV_per_magnetic_atom": 69}]}, "structure": {"cell": {"a": 8.707, "b": 6.476, "c": 7.477, "beta": 114.87}, "sites": [["U", "4e", 0, 0.4595, 0.25], ["Mo", "4a", 0, 0, 0], ["O", "4e", 0, 0.0766, 0.25], ["O", "8f", 0.0134, 0.3058, 0.9653], ["O", "8f", 0.2394, 0.4603, 0.3643]], "relaxed_in": "r²SCAN+U (U = 1 eV on uranium and 2.7 eV on Mo)", "starting_structure": "a calculated one from the Alexandria database"}, "ground_state": {"method": "r²SCAN+U", "program": "dft", "energy_above_hull_meV_per_atom": 90}, "notes_on_the_results": {"notes": ["By their coarse meshes of k-points, the list's energies can be several meV off.", "The crystal lies 90 meV per atom above another structure of this formula, a measured one (COD 2101621) in space group Pcca.", "The pairs that O bridges at over 140° are Mo–O–Mo at 3.74 Å (150°); and Mo–O–U at 3.96 Å (143 to 173°).", "This is the lowest state found from ten collinear starts. The list's distances and energies, per Mo, are from rougher runs with fewer k-points, on the structure relaxed from parallel spins. An order that turns over less often, as with two layers up and two down, or unevenly, as with one spin in four, lies closer to parallel spins, at +2.7 meV per Mo in the rougher runs, but isn't counted as the best other state. The list leaves out further states, from +45 up.", "The electrons with a U may settle in several states, and this is the lowest that a search found in this cell."]}}